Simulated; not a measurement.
{"formula": "Cs2HfF6", "space_group": "P-3m1", "property": "the electronic and static permittivities, Born charges and optical vibrations at Γ", "method": {"name": "the dielectric response, starting from the crystal as relaxed in revPBE+D3", "program": "our DFT code", "run_in": "revPBE+D3", "as_run": ["Our DFT code calculated the response to a field and the vibrations at Γ by perturbation theory in revPBE+D3, for the relaxed crystal."], "by_quantity": ["birefringence: revPBE+D3, of the electrons alone, at long wavelengths; in size", "refractive index: revPBE+D3, of the electrons alone, at long wavelengths"], "in_general": "Perturbation theory gives the electronic permittivity and, except in most magnets, the Born charges. Where it can't take the ground state's functional, another stands in. Harmonic vibrations give the ions' part. Against measurements, r²SCAN's electronic permittivity was typically 5% off (HSE06's 2%), at worst 31% high or 66% low, and the top frequency 3%. Across 120 crystals, r²SCAN's static permittivity was typically 4% off below 20, and 21% above. Our DFT code gives the electrons' response and force constants. A repeat uses VASP. Our own scripts take slopes where runs give only forces or Berry phases, impose symmetry and sum rules, find the modes, and apply Gonze and Lee's formulas."}, "notes": ["Our DFT code calculated the response to a field and the vibrations at Γ by perturbation theory in revPBE+D3, for the relaxed crystal."], "values": {"electronic_permittivity": 2.18, "static_permittivity": 8.9, "refractive_index": 1.477, "birefringence": 0.023, "lowest_optical_vibration_at_Γ_in_cm⁻¹": 46, "highest_vibration_at_Γ_without_the_longitudinal_shift_in_cm⁻¹": 552, "highest_vibration_at_Γ_with_the_longitudinal_shift_in_cm⁻¹": 552}, "structure": {"cell": {"a": 6.542, "c": 5.18}, "sites": [["Cs", "2d", "1/3", "2/3", 0.3068], ["Hf", "1a", 0, 0, 0], ["F", "6i", 0.1491, 0.8509, 0.7828]], "relaxed_in": "revPBE+D3", "starting_structure": "a measured one from the Crystallography Open Database"}, "notes_on_the_results": {"notes": ["Electronic permittivity ε∞, with the ions held: 2.20 in the plane of a and b and 2.14 along c, with a mean of 2.18. Well below the gap and above the vibrations, the mean gives a refractive index of 1.477, and the birefringence is 0.023, with the lower index for a field along c.", "Born charges in e, as means over directions: Cs +1.34, Hf +4.24, F −1.15 (principal values −1.84, −0.87 and −0.75).", "Static permittivity, with the ions free and the cell held: 8.47 in the plane of a and b and 9.67 along c, with a mean of 8.87. Of the 6.69 that the ions add to the mean, 3.18 comes from the vibration at 63 cm⁻¹ (kinetic energy 52% Cs, 24% Hf and 23% F), 1.93 from that at 48 cm⁻¹ (52% Cs, 28% Hf and 20% F) and 0.62 from that at 196 cm⁻¹ (72% F and 27% Hf). The polar vibrations' mean frequency, weighted by what each adds and taken over inverse squares, is 63 cm⁻¹.", "Optical vibrations at Γ, without the longitudinal shift, in cm⁻¹: 46, 48*, 52, 59 (×2), 63* (×2), 64 (×2), 131* (×2), 145, 166*, 196* (×2), 229 (×2), 240, 437*, 441* (×2), 447 (×2), 552. Those marked * are infrared-active. The lowest one's kinetic energy is 100% Cs, and the highest one's 100% F. With the field that a long polar wave brings, the polar vibrations reach 501 cm⁻¹ at most, so the highest frequency is still the 552 of one that isn't polar."]}, "run_times": {"this_calculation": ["Our DFT code, revPBE+D3 DFPT Γ-point phonons, permittivity and Born charges with their ground state (9 atoms, 60 k-points): 2.4 min on 4 vCPUs (Intel Xeon)."]}}